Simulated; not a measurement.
{"subject": "Diffusion of one Na adatom on Ta(100)", "series": ["Adatoms on Ta(100), in which the adatom changes", "Na adatoms on metals' bcc (100) faces, in which the substrate's metal changes"], "substrate": "The cell has Ta₉₆ and one adatom, in 13.18 × 13.18 Å at 90°, and is 23.7 Å high. It was cut from the bcc crystal (a = 3.294 Å in r²SCAN+rVV10), and its lowest 32 atoms are held. The clean slab was relaxed in each semilocal method, also from one random shake, which found nothing lower by over 0.02 eV. No other reconstruction was tried, whatever the real face does.", "method": {"r²SCAN+rVV10": "Plane-wave PAW in the DFT code, with a cutoff of 450 eV (the middle of a smooth one), 3 × 3 k-points centred on Γ, Gaussian smearing of 0.15 eV extrapolated to zero, and a dipole correction. Sites and saddles were run without spin, unless a test of each found a lower magnetic state. Each site and saddle is converged to 0.03 eV/Å on DFT's own forces, and each saddle's DFT curvature along its path is negative or nearly zero, unless a doubt says otherwise. Forces had an SCF tolerance of 1e-6 eV an atom, which is looser than the default. Each energy had the default, and the program's search for lower electronic states.", "PBEsol": "Converged in the same way at its own lattice constant (-0.4%), with a cutoff of 420 eV. Its points began at r²SCAN+rVV10's, and it had no search of its own for other sites or paths.", "RPBE": "Converged in the same way at its own lattice constant (+1.4%), with a cutoff of 420 eV. Its points began at r²SCAN+rVV10's, and it had no search of its own for other sites or paths.", "search": "The learned potential PET-MAD-S v1.6.0 and then PET-OMat-S v1.0.0, corrected to this case's 10 r²SCAN+rVV10 points, proposed the structures. From 5 unlike places it found 1 site and traced 1 path between sites, and 2 exchanges with one surface atom, of which DFT followed the lowest if it came within about 0.6 eV of the hops. Every energy here is DFT's, but which sites a saddle joins, and the stability of each point in other directions, rest on that corrected potential. An exchange that DFT didn't follow can still end far below the adatom's lowest site.", "left_out": "The energies have no zero-point or thermal part, and no spin–orbit coupling. The cell is neutral, and the surface has no defects but those named."}, "known_errors": ["Against 87 measured barriers on flat faces, mostly of metals, r²SCAN+rVV10's median error is 26% (0.08 eV), more often too high than too low, which misses our mark of 20%. Between cases that share an adatom or a substrate and differ by over 0.1 eV, it has the right order in 169 of 186 pairs, with a mean error of 47% of the mean difference. The measurements have errors too, and those of different laboratories sometimes differ severalfold. On the 67 that all three have, the median errors are 25% in r²SCAN+rVV10, 26% in PBEsol and 19% in RPBE.", "Against 26 measured adsorption energies of metal atoms, nearly all on metals, r²SCAN+rVV10's median error is 26% (0.53 eV; always guessing the measured median gives 15%), and it binds too strongly in 21. That misses our mark of 10%.", "A harder search from other starts, begun on another potential, was made for 24 random cases of this sort. It changed none of 31 barriers by over 0.03 eV, and 2 more had a value in only one of the searches. Rearranged structures are only met by chance, and it met one over 0.1 eV below the usual search's lowest in 1 of those cases. In one its lowest site was 1.6 eV (20%) higher.", "In 15 random cases on flat metals, two more layers with a finer k-mesh and more vacuum changed barriers by a mean of 0.01 eV (2% of their mean size) and at most 0.03 eV, and adsorption energies by a mean of 0.04 eV (1% or less of their mean size) and at most 0.14 eV. In 1 case the larger cell gave no barrier. In one more the two cells' lowest sites were unlike structures, 2.8 eV apart.", "In 11 random cases on flat metals, a wider cell changed barriers by a mean of 0.01 eV (3% of their mean size) and at most 0.07 eV, and adsorption energies by a mean of 0.04 eV (1% of their mean size) and at most 0.11 eV. In one more the two cells' lowest sites were unlike structures, 1.1 eV apart."], "meanings": "An adsorption energy is from the clean slab and the free atom, and is negative where the atom binds. A barrier for hopping is the highest saddle on the lowest route that was found from the adatom's lowest site to a copy of it, less that site's energy. A structure counts as rearranged, and not as a site, if an atom of the slab has left its place, or if the adatom lies over 2 Å below where it would touch the slab from above (by covalent radii).", "energies_eV": {"barrier for hopping, in the easiest direction": {"r²SCAN+rVV10": 0.129, "PBEsol": 0.143, "RPBE": 0.134}, "adsorption energy": {"r²SCAN+rVV10": -1.723, "PBEsol": -1.684, "RPBE": -1.436}}, "agreement_between_methods": ["The barrier for hopping spans 0.014 eV among these 3 methods, or 10% of their mean size.", "The adsorption energy spans 0.287 eV among these 3 methods, or 18% of their mean size.", "They agree on the sign of each energy that more than one of them gives."], "rates_per_second": {"about": "At 25, 100, 250 and 400 °C, for crossing one copy of that saddle from the site that its barrier counts from, by transition-state theory with no tunnelling or recrossing. Every method takes r²SCAN+rVV10's prefactors, which treat the adatom alone, on a held slab, as a quantum harmonic oscillator. The prefactors haven't been checked against measurements, and an error of 0.1 eV in a barrier changes a rate 49-fold at 25 °C and 5.6-fold at 400 °C.", "hopping, in the easiest direction": {"prefactor": "1.7e12, 1.7e12, 1.7e12, 1.7e12 (from vibrations of 1.9, 1.9 and 3.8 THz at the site, and 1.9 and 4.1 THz across the saddle)", "note": "The barrier is under 3 kT from 250 °C in r²SCAN+rVV10 and RPBE, and from 400 °C in PBEsol. The motion is then no longer by separate hops, and the rate is only a scale.", "r²SCAN+rVV10": "1.1e10, 3.1e10, 9.8e10, 1.9e11", "PBEsol": "6.6e9, 2.0e10, 7.2e10, 1.5e11", "RPBE": "9.3e9, 2.7e10, 8.8e10, 1.7e11", "fastest_over_slowest": "1.7, 1.5, 1.4, 1.3"}}, "routes_in_r²SCAN+rVV10": {"barrier for hopping, in the easiest direction": "Routes of this height span the whole plane. On the corrected potential one of them has 1 move, of 3.3 Å, and advances by (3.3, 0.0) Å."}, "sites_and_saddles_in_r²SCAN+rVV10": {"lowest site": {"place": "a fourfold hollow", "nearest_neighbours_A": "4 Ta at 3.53, 1 Ta at 4.18", "height_over_the_clean_slab's_outermost_atom_A": 2.7, "most_displaced_atom_of_the_slab": "Ta, by 0.04 Å", "adatom's_Bader_charge_e": 0.71, "adatom's_Hirshfeld_moment_muB": 0.0, "change_in_the_work_function_eV": -0.48, "atoms_around_the_adatom_A": "Na 0.00 0.00 0.00; Ta -1.62 -1.62 -2.69; Ta 1.62 -1.62 -2.69; Ta -1.62 1.62 -2.69; Ta 1.62 1.62 -2.69; Ta 0.00 0.00 -4.18"}, "saddle of the hop": {"energy_over_the_lowest_site_eV": 0.129, "place": "a bridge", "nearest_neighbours_A": "1 Ta at 3.33, 1 Ta at 3.34", "height_over_the_clean_slab's_outermost_atom_A": 2.92, "most_displaced_atom_of_the_slab": "Ta, by 0.06 Å", "adatom's_Bader_charge_e": 0.71, "adatom's_Hirshfeld_moment_muB": 0.0, "change_in_the_work_function_eV": -0.57, "adatom's_rough_share_of_the_motion_along_the_path": 1.0, "atoms_around_the_adatom_A": "Na 0.00 0.00 0.00; Ta 0.00 1.61 -2.92; Ta 0.00 -1.62 -2.92; Ta 3.24 1.63 -2.90; Ta 3.24 -1.63 -2.90; Ta -3.25 1.63 -2.90; Ta -3.25 -1.63 -2.90; Ta 1.64 0.00 -4.40"}}, "clean_surface": {"work_function_eV": {"r²SCAN+rVV10": 3.9, "PBEsol": 3.87, "RPBE": 3.62}, "top_layer's_d_band_centre_from_the_Fermi_level_eV": {"r²SCAN+rVV10": {"Ta": 0.92}}}, "free_atom": {"moment_muB": {"r²SCAN+rVV10": 1.0, "PBEsol": 1.0, "RPBE": 1.0}}, "run_times": ["r²SCAN+rVV10 relaxation of a bulk metal in the DFT code (1 atoms): 12 s on 8 vCPUs (AMD EPYC).", "r²SCAN+rVV10 relaxation of a clean slab (96 atoms): 1,426 s on 16 vCPUs (AMD EPYC).", "search for sites and paths on the learned potential PET-MAD-S v1.6.0 (97 atoms): 102 s on 8 vCPUs (Intel Xeon).", "r²SCAN+rVV10 single points that steer the search in the DFT code, 2 runs (97 atoms): 12 to 22 s each on one H100.", "search for sites and paths on the learned potential PET-OMat-S v1.0.0, corrected to the DFT points so far, 2 runs (97 atoms): 195 to 243 s each on 8 vCPUs (AMD EPYC, Intel Xeon).", "r²SCAN+rVV10 points that settle a minimum, and its search for lower states, in the DFT code (97 atoms): 73 s on one H100.", "r²SCAN+rVV10 points that settle a saddle, and its search for lower states, in the DFT code (97 atoms): 69 s on one H100.", "r²SCAN+rVV10 single point of a clean slab, with the search for lower states, in the DFT code (96 atoms): 3,203 s on 16 vCPUs (AMD EPYC).", "r²SCAN+rVV10 states of a free atom in the DFT code (1 atoms): 26 s on 8 vCPUs (AMD EPYC).", "r²SCAN+rVV10 single points for the adatom's vibrations in the DFT code, 2 runs (97 atoms): 29 to 32 s each on one H100.", "PBEsol relaxation of a bulk metal in the DFT code (1 atoms): 8 s on 8 vCPUs (AMD EPYC).", "PBEsol relaxation of a clean slab, 2 runs (96 atoms): 50 to 502 s each on 16 vCPUs (AMD EPYC).", "PBEsol single point of a clean slab, with the search for lower states, in the DFT code (96 atoms): 601 s on 16 vCPUs (AMD EPYC).", "PBEsol states of a free atom in the DFT code (1 atoms): 9 s on 8 vCPUs (AMD EPYC).", "PBEsol points that settle a minimum, and its search for lower states, in the DFT code (97 atoms): 36 s on one H100.", "PBEsol points that settle a saddle, and its search for lower states, in the DFT code (97 atoms): 35 s on one H100.", "RPBE relaxation of a bulk metal in the DFT code (1 atoms): 9 s on 8 vCPUs (AMD EPYC).", "RPBE relaxation of a clean slab, 2 runs (96 atoms): 108 to 612 s each on 16 vCPUs (AMD EPYC, Intel Xeon).", "RPBE single point of a clean slab, with the search for lower states, in the DFT code (96 atoms): 774 s on 16 vCPUs (Intel Xeon).", "RPBE states of a free atom in the DFT code (1 atoms): 10 s on 8 vCPUs (AMD EPYC).", "RPBE points that settle a minimum, and its search for lower states, in the DFT code (97 atoms): 33 s on one H100.", "RPBE points that settle a saddle, and its search for lower states, in the DFT code (97 atoms): 42 s on one H100."]}